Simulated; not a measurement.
{"series": "A free film of monoclinic (P2₁/c) ZrO2 with (011) faces, 8 layers of cations thick, at its crystal's own lattice, with n × (HCl taken up) on each face of the cell", "what_changes": "the number n", "about": "These values are gathered from the members' own records, and the series may have further members that aren't given here. A pair of members is compared in the methods that have both. The methods disagree on it if two put it in opposite orders, each by more than any stated margin, and it's otherwise too close to tell if one is within that margin. Signs are counted likewise. A percentage is null where the mean size is within the margin. Agreement between methods doesn't show that they're right.", "quantities": [{"quantity": "the mean surface energy of its two faces, against free HCl at 0 K, in J/m²", "methods_and_checks": ["Single points, in VASP unless another code is named, on r²SCAN+rVV10 structures that the learned potential PET-MAD searched, at 0 K with static nuclei. One-shot HSE06 is HSE06's energy and levels on r²SCAN+rVV10's orbitals, without self-consistency. It hasn't been checked against measurements. A search with twice the effort, from another seed, found a lower form, by over 0.02 J/m², in 3 of 34 films with an ending or moved ions that keep their phase. The largest gain was 0.09 J/m², or 8% of their mean surface energy. The records give the forms so found, but a film with no such start may have missed as much."], "members": [{"member": "n = 1", "r²SCAN+rVV10": 0.635, "r²SCAN": 0.478, "PBEsol": 0.459, "LDA": 0.54, "one-shot HSE06": 0.397}, {"member": "n = 3", "r²SCAN+rVV10": -0.326, "r²SCAN": -0.297, "PBEsol": -0.341, "LDA": -0.597, "one-shot HSE06": -0.22}], "agreement": {"margin": 0.02, "all methods": {"on_each_member's_sign": {"agree": 2, "disagree": 0}, "on_each_pair's_order": {"agree": 1, "disagree": 0}}, "r²SCAN against r²SCAN+rVV10": {"on_each_member's_sign": {"agree": 2, "disagree": 0}, "on_each_pair's_order": {"agree": 1, "disagree": 0}, "mean_difference": -0.064, "mean_absolute_difference_as_percent_of_the_mean_size": 19.4, "mean_absolute_difference_in_changes_between_members_as_percent_of_their_mean_size": 19.4}, "PBEsol against r²SCAN+rVV10": {"on_each_member's_sign": {"agree": 2, "disagree": 0}, "on_each_pair's_order": {"agree": 1, "disagree": 0}, "mean_difference": -0.0955, "mean_absolute_difference_as_percent_of_the_mean_size": 19.9, "mean_absolute_difference_in_changes_between_members_as_percent_of_their_mean_size": 16.8}, "LDA against r²SCAN+rVV10": {"on_each_member's_sign": {"agree": 2, "disagree": 0}, "on_each_pair's_order": {"agree": 1, "disagree": 0}, "mean_difference": -0.183, "mean_absolute_difference_as_percent_of_the_mean_size": 38.1, "mean_absolute_difference_in_changes_between_members_as_percent_of_their_mean_size": 18.3}, "one-shot HSE06 against r²SCAN+rVV10": {"on_each_member's_sign": {"agree": 2, "disagree": 0}, "on_each_pair's_order": {"agree": 1, "disagree": 0}, "mean_difference": -0.066, "mean_absolute_difference_as_percent_of_the_mean_size": 35.8, "mean_absolute_difference_in_changes_between_members_as_percent_of_their_mean_size": 35.8}}}, {"quantity": "the film's energy over the compound's usual crystal, against free HCl at 0 K, in meV per cation", "methods_and_checks": ["Single points, in VASP unless another code is named, on r²SCAN+rVV10 structures that the learned potential PET-MAD searched, at 0 K with static nuclei. One-shot HSE06 is HSE06's energy and levels on r²SCAN+rVV10's orbitals, without self-consistency. It hasn't been checked against measurements. A search with twice the effort, from another seed, found a lower form, by over 0.02 J/m², in 3 of 34 films with an ending or moved ions that keep their phase. The largest gain was 0.09 J/m², or 8% of their mean surface energy. The records give the forms so found, but a film with no such start may have missed as much."], "members": [{"member": "n = 1", "r²SCAN+rVV10": 187.9, "r²SCAN": 141.5, "PBEsol": 135.8, "LDA": 159.9, "one-shot HSE06": 117.4}, {"member": "n = 3", "r²SCAN+rVV10": -96.6, "r²SCAN": -87.9, "PBEsol": -100.8, "LDA": -176.8, "one-shot HSE06": -65.1}], "agreement": {"margin": 3.0, "all methods": {"on_each_member's_sign": {"agree": 2, "disagree": 0}, "on_each_pair's_order": {"agree": 1, "disagree": 0}}, "r²SCAN against r²SCAN+rVV10": {"on_each_member's_sign": {"agree": 2, "disagree": 0}, "on_each_pair's_order": {"agree": 1, "disagree": 0}, "mean_difference": -18.9, "mean_absolute_difference_as_percent_of_the_mean_size": 19.4, "mean_absolute_difference_in_changes_between_members_as_percent_of_their_mean_size": 19.4}, "PBEsol against r²SCAN+rVV10": {"on_each_member's_sign": {"agree": 2, "disagree": 0}, "on_each_pair's_order": {"agree": 1, "disagree": 0}, "mean_difference": -28.1, "mean_absolute_difference_as_percent_of_the_mean_size": 19.8, "mean_absolute_difference_in_changes_between_members_as_percent_of_their_mean_size": 16.8}, "LDA against r²SCAN+rVV10": {"on_each_member's_sign": {"agree": 2, "disagree": 0}, "on_each_pair's_order": {"agree": 1, "disagree": 0}, "mean_difference": -54.1, "mean_absolute_difference_as_percent_of_the_mean_size": 38.0, "mean_absolute_difference_in_changes_between_members_as_percent_of_their_mean_size": 18.3}, "one-shot HSE06 against r²SCAN+rVV10": {"on_each_member's_sign": {"agree": 2, "disagree": 0}, "on_each_pair's_order": {"agree": 1, "disagree": 0}, "mean_difference": -19.5, "mean_absolute_difference_as_percent_of_the_mean_size": 35.9, "mean_absolute_difference_in_changes_between_members_as_percent_of_their_mean_size": 35.9}}}, {"quantity": "the film's gap, in eV", "methods_and_checks": ["Single points, in VASP unless another code is named, on r²SCAN+rVV10 structures that the learned potential PET-MAD searched, at 0 K with static nuclei. One-shot HSE06 is HSE06's energy and levels on r²SCAN+rVV10's orbitals, without self-consistency. The crystals' ionisation energies in HSE06, one-shot or self-consistent, against 9 from photoemission on oxides and GaN: 7% off on average (our mark is 10%), and 3 are too large in size; the changes between them are 71% off (mark 50%), and 24 of 27 go the right way. This missed our marks. A search with twice the effort, from another seed, found a lower form, by over 0.02 J/m², in 3 of 34 films with an ending or moved ions that keep their phase. The largest gain was 0.09 J/m², or 8% of their mean surface energy. The records give the forms so found, but a film with no such start may have missed as much. With hydrogen on the faces, the levels depend on which of several nearly tied arrangements is lowest. In 33 of our first 94 watered films with several forms, those within 0.1 eV of each other differed by over 0.5 eV in the vacuum's step, and by up to 1.9 eV, or 30% of an ionisation energy. One-shot gaps are wider than self-consistent ones by 10% in TiO2, 32% in CeO2, and within 5% of them in our other compounds that had both."], "members": [{"member": "n = 1", "r²SCAN+rVV10": 4.28, "one-shot HSE06": 5.46}, {"member": "n = 3", "r²SCAN+rVV10": 3.5, "one-shot HSE06": 4.59}], "agreement": {"margin": 0.05, "one-shot HSE06 against r²SCAN+rVV10": {"on_each_member's_sign": {"agree": 2, "disagree": 0}, "on_each_pair's_order": {"agree": 1, "disagree": 0}, "mean_difference": 1.13, "mean_absolute_difference_as_percent_of_the_mean_size": 29.2, "mean_absolute_difference_in_changes_between_members_as_percent_of_their_mean_size": 11.5}}}, {"quantity": "the crystal's ionisation energy through the film's faces, as their mean, in eV", "methods_and_checks": ["Single points, in VASP unless another code is named, on r²SCAN+rVV10 structures that the learned potential PET-MAD searched, at 0 K with static nuclei. One-shot HSE06 is HSE06's energy and levels on r²SCAN+rVV10's orbitals, without self-consistency. The crystals' ionisation energies in HSE06, one-shot or self-consistent, against 9 from photoemission on oxides and GaN: 7% off on average (our mark is 10%), and 3 are too large in size; the changes between them are 71% off (mark 50%), and 24 of 27 go the right way. This missed our marks. A search with twice the effort, from another seed, found a lower form, by over 0.02 J/m², in 3 of 34 films with an ending or moved ions that keep their phase. The largest gain was 0.09 J/m², or 8% of their mean surface energy. The records give the forms so found, but a film with no such start may have missed as much. With hydrogen on the faces, the levels depend on which of several nearly tied arrangements is lowest. In 33 of our first 94 watered films with several forms, those within 0.1 eV of each other differed by over 0.5 eV in the vacuum's step, and by up to 1.9 eV, or 30% of an ionisation energy. One-shot gaps are wider than self-consistent ones by 10% in TiO2, 32% in CeO2, and within 5% of them in our other compounds that had both."], "members": [{"member": "n = 1", "r²SCAN+rVV10": 8.0, "one-shot HSE06": 8.73}, {"member": "n = 3", "r²SCAN+rVV10": 8.02, "one-shot HSE06": 8.74}], "agreement": {"margin": 0.05, "one-shot HSE06 against r²SCAN+rVV10": {"on_each_member's_sign": {"agree": 2, "disagree": 0}, "on_each_pair's_order": {"agree": 0, "disagree": 0, "too_close_to_tell": 1}, "mean_difference": 0.725, "mean_absolute_difference_as_percent_of_the_mean_size": 9.1, "mean_absolute_difference_in_changes_between_members_as_percent_of_their_mean_size": null}}}, {"quantity": "the energy of the change from the bare film, against free HCl at 0 K, in eV for each (HCl taken up)", "methods_and_checks": ["Single points, in VASP unless another code is named, on r²SCAN+rVV10 structures that the learned potential PET-MAD searched, at 0 K with static nuclei. One-shot HSE06 is HSE06's energy and levels on r²SCAN+rVV10's orbitals, without self-consistency. It hasn't been checked against measurements. A search with twice the effort, from another seed, found a lower form, by over 0.02 J/m², in 3 of 34 films with an ending or moved ions that keep their phase. The largest gain was 0.09 J/m², or 8% of their mean surface energy. The records give the forms so found, but a film with no such start may have missed as much."], "members": [{"member": "n = 1", "r²SCAN+rVV10": -2.762, "r²SCAN": -2.63, "PBEsol": -2.442, "LDA": -2.72, "one-shot HSE06": -2.579}, {"member": "n = 3", "r²SCAN+rVV10": -1.679, "r²SCAN": -1.489, "PBEsol": -1.445, "LDA": -1.805, "one-shot HSE06": -1.347}], "agreement": {"margin": 0.03, "all methods": {"on_each_member's_sign": {"agree": 2, "disagree": 0}, "on_each_pair's_order": {"agree": 1, "disagree": 0}}, "r²SCAN against r²SCAN+rVV10": {"on_each_member's_sign": {"agree": 2, "disagree": 0}, "on_each_pair's_order": {"agree": 1, "disagree": 0}, "mean_difference": 0.161, "mean_absolute_difference_as_percent_of_the_mean_size": 7.3, "mean_absolute_difference_in_changes_between_members_as_percent_of_their_mean_size": 5.4}, "PBEsol against r²SCAN+rVV10": {"on_each_member's_sign": {"agree": 2, "disagree": 0}, "on_each_pair's_order": {"agree": 1, "disagree": 0}, "mean_difference": 0.277, "mean_absolute_difference_as_percent_of_the_mean_size": 12.5, "mean_absolute_difference_in_changes_between_members_as_percent_of_their_mean_size": 7.9}, "LDA against r²SCAN+rVV10": {"on_each_member's_sign": {"agree": 2, "disagree": 0}, "on_each_pair's_order": {"agree": 1, "disagree": 0}, "mean_difference": -0.042, "mean_absolute_difference_as_percent_of_the_mean_size": 3.8, "mean_absolute_difference_in_changes_between_members_as_percent_of_their_mean_size": 15.5}, "one-shot HSE06 against r²SCAN+rVV10": {"on_each_member's_sign": {"agree": 2, "disagree": 0}, "on_each_pair's_order": {"agree": 1, "disagree": 0}, "mean_difference": 0.257, "mean_absolute_difference_as_percent_of_the_mean_size": 11.6, "mean_absolute_difference_in_changes_between_members_as_percent_of_their_mean_size": 13.8}}}, {"quantity": "the mean surface stress, in N/m", "methods_and_checks": ["Single points, in VASP unless another code is named, on r²SCAN+rVV10 structures that the learned potential PET-MAD searched, at 0 K with static nuclei. One-shot HSE06 is HSE06's energy and levels on r²SCAN+rVV10's orbitals, without self-consistency. It hasn't been checked against measurements. A search with twice the effort, from another seed, found a lower form, by over 0.02 J/m², in 3 of 34 films with an ending or moved ions that keep their phase. The largest gain was 0.09 J/m², or 8% of their mean surface energy. The records give the forms so found, but a film with no such start may have missed as much."], "members": [{"member": "n = 1", "r²SCAN+rVV10": -0.02}, {"member": "n = 3", "r²SCAN+rVV10": -1.49}]}]}